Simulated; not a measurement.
{"material": "amorphous B₀.₈Mg₀.₂O₁.₂N₀.₁₃ on GaN", "family": "amorphous insulators on GaN and silicon carbide", "design": {"channel": "GaN", "host": "B", "guest": "Mg", "share": 0.2, "nitrogen": 0.1}, "what": "one periodic stack of amorphous B₀.₈Mg₀.₂O₁.₂N₀.₁₃ and GaN(0001), with two interfaces", "formula": "Ga120Mg12B49H18N129O81", "method": "Quenched from the melt with the learned potential PET-MAD, and partly relaxed in r²SCAN with the channel's inner planes held. The barriers use this stack's line-up, HSE06 edges for the channel, and dielectric-dependent PBE0 edges for the vibrating glass. The channel is two mirrored halves, whose backs are capped with hydrogen and face each other across a gap.", "check_against_measurements": {"summary": "Barriers for holes were compared with 18 photoemission values from three groups, mostly of simple oxides on GaN. A change of insulator within one group's values was 0.63 eV off, against 1.03 eV for predicting no change, but among the metal oxides alone it was hardly better than predicting no change. Barriers for electrons failed the same check (1.6 eV off, no better than no change), and oxynitrides, the interface's own dipole and the other properties are unchecked.", "properties": {"barrier for holes": {"bar": "missed, with an error in a change of 0.63 eV, where 0.5 was allowed and predicting no change gives 1.03", "least_change_taken_as_resolved": "0.65 eV"}}, "failed": {"barrier for electrons": "an error in a change of 1.63 eV, against a bar of 0.50 and 1.60 for predicting no change"}}, "known_limit": "Against 12 measured cases on GaN and SiC, ten of this method's conduction edges were within about 0.8 eV, as often high as low. MgO's was about 3 eV too low, and that of an oxide of Al and Ti 1.5 eV too high. So a change in the barrier for electrons between insulators was no better than predicting none.", "caveats": ["By our own rule, a cell is partly crystallised if its cations' strongest Bragg peak is over half a perfect crystal's. Glassy ones have 0.15 to 0.4 of it, and some lie between.", "The hybrid's gaps of these glasses can miss those of real films by about 2 eV either way. Silica's is 9.9 eV against a measured 8.9 (Afanas'ev and Stesmans, 2000), and MgO's barriers on GaN are 2.3 eV for holes and 0.1 for electrons, against a measured 1.2 and 2.8 (Supardan and colleagues, 2019)."], "quench_ps": 13.8, "partly_crystallised": false, "strongest_bragg_peak_of_the_cations": 0.174, "barriers_ev": {"electrons": 3.025, "holes": 2.057}, "r2scan_gap_at_one_k_point_ev": 1.446, "largest_force_left_ev_angstrom": 0.083, "structure_from_learned_potential": {"lattice_angstrom": [[9.567, 5.524, 0.0], [-9.567, 5.524, 0.0], [0.0, 0.0, 48.741]], "sites_fractional": [["Ga", 0.9982, 0.4994, 0.5763], ["Ga", 0.1709, 0.8345, 0.5754], ["Ga", 0.0054, 0.0068, 0.5746], ["Ga", 0.1557, 0.3371, 0.5778], ["Ga", 0.3394, 0.6725, 0.5759], ["Ga", 0.3311, 0.1721, 0.5751], ["Ga", 0.4996, 0.5012, 0.5754], ["Ga", 0.664, 0.834, 0.5758], ["Ga", 0.5056, 0.005, 0.574], ["Ga", 0.6648, 0.3377, 0.5731], ["Ga", 0.8389, 0.6685, 0.5774], ["Ga", 0.8299, 0.1671, 0.572], ["N", 0.168, 0.6661, 0.5633], ["N", 0.3347, 0.0038, 0.5633], ["N", 0.167, 0.1769, 0.5622], ["N", 0.3305, 0.4996, 0.5641], ["N", 0.5017, 0.8374, 0.561], ["N", 0.4959, 0.3346, 0.5614], ["N", 0.671, 0.6675, 0.5637], ["N", 0.8339, 0.9977, 0.5625], ["N", 0.6653, 0.1731, 0.5604], ["N", 0.835, 0.5047, 0.5623], ["N", 0.0025, 0.8351, 0.5632], ["N", 0.9957, 0.3353, 0.561], ["Ga", 0.1669, 0.6661, 0.5228], ["Ga", 0.3336, 0.0006, 0.5226], ["Ga", 0.1669, 0.169, 0.5225], ["Ga", 0.3323, 0.4992, 0.5232], ["Ga", 0.5002, 0.8335, 0.5218], ["Ga", 0.499, 0.3333, 0.5219], ["Ga", 0.6679, 0.6667, 0.523], ["Ga", 0.8332, 0.9988, 0.5223], ["Ga", 0.6662, 0.1675, 0.5212], ["Ga", 0.8343, 0.5012, 0.5224], ["Ga", 0.9999, 0.833, 0.5228], ["Ga", 0.0004, 0.3342, 0.5219], ["N", 0.0, 0.5, 0.5092], ["N", 0.1667, 0.8333, 0.5092], ["N", 0.0, 0.0, 0.5092], ["N", 0.1667, 0.3333, 0.5092], ["N", 0.3333, 0.6667, 0.5092], ["N", 0.3333, 0.1667, 0.5092], ["N", 0.5, 0.5, 0.5092], ["N", 0.6667, 0.8333, 0.5092], ["N", 0.5, 0.0, 0.5092], ["N", 0.6667, 0.3333, 0.5092], ["N", 0.8333, 0.6667, 0.5092], ["N", 0.8333, 0.1667, 0.5092], ["Ga", 0.0, 0.5, 0.4691], ["Ga", 0.1667, 0.8333, 0.4691], ["Ga", 0.0, 0.0, 0.4691], ["Ga", 0.1667, 0.3333, 0.4691], ["Ga", 0.3333, 0.6667, 0.4691], ["Ga", 0.3333, 0.1667, 0.4691], ["Ga", 0.5, 0.5, 0.4691], ["Ga", 0.6667, 0.8333, 0.4691], ["Ga", 0.5, 0.0, 0.4691], ["Ga", 0.6667, 0.3333, 0.4691], ["Ga", 0.8333, 0.6667, 0.4691], ["Ga", 0.8333, 0.1667, 0.4691], ["N", 0.1667, 0.6667, 0.4559], ["N", 0.3333, 1.0, 0.4559], ["N", 0.1667, 0.1667, 0.4559], ["N", 0.3333, 0.5, 0.4559], ["N", 0.5, 0.8333, 0.4559], ["N", 0.5, 0.3333, 0.4559], ["N", 0.6667, 0.6667, 0.4559], ["N", 0.8333, 1.0, 0.4559], ["N", 0.6667, 0.1667, 0.4559], ["N", 0.8333, 0.5, 0.4559], ["N", 0.0, 0.8333, 0.4559], ["N", 1.0, 0.3333, 0.4559], ["Ga", 0.1667, 0.6667, 0.4158], ["Ga", 0.3333, 1.0, 0.4158], ["Ga", 0.1667, 0.1667, 0.4158], ["Ga", 0.3333, 0.5, 0.4158], ["Ga", 0.5, 0.8333, 0.4158], ["Ga", 0.5, 0.3333, 0.4158], ["Ga", 0.6667, 0.6667, 0.4158], ["Ga", 0.8333, 1.0, 0.4158], ["Ga", 0.6667, 0.1667, 0.4158], ["Ga", 0.8333, 0.5, 0.4158], ["Ga", 0.0, 0.8333, 0.4158], ["Ga", 1.0, 0.3333, 0.4158], ["N", 0.0, 0.5, 0.4027], ["N", 0.1667, 0.8333, 0.4027], ["N", 0.0, 0.0, 0.4027], ["N", 0.1667, 0.3333, 0.4027], ["N", 0.3333, 0.6667, 0.4027], ["N", 0.3333, 0.1667, 0.4027], ["N", 0.5, 0.5, 0.4027], ["N", 0.6667, 0.8333, 0.4027], ["N", 0.5, 0.0, 0.4027], ["N", 0.6667, 0.3333, 0.4027], ["N", 0.8333, 0.6667, 0.4027], ["N", 0.8333, 0.1667, 0.4027], ["Ga", 0.0, 0.5, 0.3625], ["Ga", 0.1667, 0.8333, 0.3625], ["Ga", 0.0, 0.0, 0.3625], ["Ga", 0.1667, 0.3333, 0.3625], ["Ga", 0.3333, 0.6667, 0.3625], ["Ga", 0.3333, 0.1667, 0.3625], ["Ga", 0.5, 0.5, 0.3625], ["Ga", 0.6667, 0.8333, 0.3625], ["Ga", 0.5, 0.0, 0.3625], ["Ga", 0.6667, 0.3333, 0.3625], ["Ga", 0.8333, 0.6667, 0.3625], ["Ga", 0.8333, 0.1667, 0.3625], ["N", 0.1667, 0.6667, 0.3494], ["N", 0.3333, 1.0, 0.3494], ["N", 0.1667, 0.1667, 0.3494], ["N", 0.3333, 0.5, 0.3494], ["N", 0.5, 0.8333, 0.3494], ["N", 0.5, 0.3333, 0.3494], ["N", 0.6667, 0.6667, 0.3494], ["N", 0.8333, 1.0, 0.3494], ["N", 0.6667, 0.1667, 0.3494], ["N", 0.8333, 0.5, 0.3494], ["N", 0.0, 0.8333, 0.3494], ["N", 1.0, 0.3333, 0.3494], ["H", 0.3333, 1.0, 0.3284], ["H", 0.1667, 0.1667, 0.3284], ["H", 0.3333, 0.5, 0.3284], ["H", 0.5, 0.8333, 0.3284], ["H", 0.6667, 0.6667, 0.3284], ["H", 0.6667, 0.1667, 0.3284], ["H", 0.8333, 0.5, 0.3284], ["H", 0.0, 0.8333, 0.3284], ["H", 1.0, 0.3333, 0.3284], ["Ga", 0.0008, 0.4987, 0.9985], ["Ga", 0.1665, 0.8375, 0.0063], ["Ga", 0.9939, 0.0063, 0.9993], ["Ga", 0.1642, 0.3293, 0.0015], ["Ga", 0.3311, 0.6631, 0.9991], ["Ga", 0.3285, 0.1738, 0.9973], ["Ga", 0.5023, 0.5, 0.0006], ["Ga", 0.6696, 0.8294, 0.0001], ["Ga", 0.5036, 0.0021, 0.9995], ["Ga", 0.6606, 0.3258, 0.9999], ["Ga", 0.829, 0.6594, 0.0003], ["Ga", 0.834, 0.1682, 0.002], ["N", 0.1651, 0.668, 0.0126], ["N", 0.3343, 0.0055, 0.0118], ["N", 0.1606, 0.1619, 0.0143], ["N", 0.3337, 0.499, 0.013], ["N", 0.4983, 0.83, 0.0114], ["N", 0.4993, 0.3331, 0.0135], ["N", 0.6676, 0.6626, 0.0149], ["N", 0.8271, 0.9991, 0.0146], ["N", 0.6674, 0.1657, 0.0142], ["N", 0.8327, 0.4925, 0.0127], ["N", 0.9964, 0.835, 0.0117], ["N", 0.0012, 0.3364, 0.0139], ["Ga", 0.1663, 0.6649, 0.0536], ["Ga", 0.3357, 0.0035, 0.0532], ["Ga", 0.1662, 0.1657, 0.0534], ["Ga", 0.334, 0.4997, 0.0531], ["Ga", 0.5004, 0.833, 0.0524], ["Ga", 0.5001, 0.3336, 0.053], ["Ga", 0.6665, 0.6658, 0.0539], ["Ga", 0.8324, 0.9997, 0.0538], ["Ga", 0.6672, 0.1671, 0.0536], ["Ga", 0.833, 0.498, 0.0528], ["Ga", 0.9975, 0.8339, 0.0534], ["Ga", 0.0003, 0.3338, 0.0535], ["N", 0.0, 0.5, 0.0664], ["N", 0.1667, 0.8333, 0.0664], ["N", 0.0, 0.0, 0.0664], ["N", 0.1667, 0.3333, 0.0664], ["N", 0.3333, 0.6667, 0.0664], ["N", 0.3333, 0.1667, 0.0664], ["N", 0.5, 0.5, 0.0664], ["N", 0.6667, 0.8333, 0.0664], ["N", 0.5, 0.0, 0.0664], ["N", 0.6667, 0.3333, 0.0664], ["N", 0.8333, 0.6667, 0.0664], ["N", 0.8333, 0.1667, 0.0664], ["Ga", 0.0, 0.5, 0.1066], ["Ga", 0.1667, 0.8333, 0.1066], ["Ga", 0.0, 0.0, 0.1066], ["Ga", 0.1667, 0.3333, 0.1066], ["Ga", 0.3333, 0.6667, 0.1066], ["Ga", 0.3333, 0.1667, 0.1066], ["Ga", 0.5, 0.5, 0.1066], ["Ga", 0.6667, 0.8333, 0.1066], ["Ga", 0.5, 0.0, 0.1066], ["Ga", 0.6667, 0.3333, 0.1066], ["Ga", 0.8333, 0.6667, 0.1066], ["Ga", 0.8333, 0.1667, 0.1066], ["N", 0.1667, 0.6667, 0.1197], ["N", 0.3333, 1.0, 0.1197], ["N", 0.1667, 0.1667, 0.1197], ["N", 0.3333, 0.5, 0.1197], ["N", 0.5, 0.8333, 0.1197], ["N", 0.5, 0.3333, 0.1197], ["N", 0.6667, 0.6667, 0.1197], ["N", 0.8333, 1.0, 0.1197], ["N", 0.6667, 0.1667, 0.1197], ["N", 0.8333, 0.5, 0.1197], ["N", 0.0, 0.8333, 0.1197], ["N", 1.0, 0.3333, 0.1197], ["Ga", 0.1667, 0.6667, 0.1599], ["Ga", 0.3333, 1.0, 0.1599], ["Ga", 0.1667, 0.1667, 0.1599], ["Ga", 0.3333, 0.5, 0.1599], ["Ga", 0.5, 0.8333, 0.1599], ["Ga", 0.5, 0.3333, 0.1599], ["Ga", 0.6667, 0.6667, 0.1599], ["Ga", 0.8333, 1.0, 0.1599], ["Ga", 0.6667, 0.1667, 0.1599], ["Ga", 0.8333, 0.5, 0.1599], ["Ga", 0.0, 0.8333, 0.1599], ["Ga", 1.0, 0.3333, 0.1599], ["N", 0.0, 0.5, 0.173], ["N", 0.1667, 0.8333, 0.173], ["N", 0.0, 0.0, 0.173], ["N", 0.1667, 0.3333, 0.173], ["N", 0.3333, 0.6667, 0.173], ["N", 0.3333, 0.1667, 0.173], ["N", 0.5, 0.5, 0.173], ["N", 0.6667, 0.8333, 0.173], ["N", 0.5, 0.0, 0.173], ["N", 0.6667, 0.3333, 0.173], ["N", 0.8333, 0.6667, 0.173], ["N", 0.8333, 0.1667, 0.173], ["Ga", 0.0, 0.5, 0.2131], ["Ga", 0.1667, 0.8333, 0.2131], ["Ga", 0.0, 0.0, 0.2131], ["Ga", 0.1667, 0.3333, 0.2131], ["Ga", 0.3333, 0.6667, 0.2131], ["Ga", 0.3333, 0.1667, 0.2131], ["Ga", 0.5, 0.5, 0.2131], ["Ga", 0.6667, 0.8333, 0.2131], ["Ga", 0.5, 0.0, 0.2131], ["Ga", 0.6667, 0.3333, 0.2131], ["Ga", 0.8333, 0.6667, 0.2131], ["Ga", 0.8333, 0.1667, 0.2131], ["N", 0.1667, 0.6667, 0.2263], ["N", 0.3333, 1.0, 0.2263], ["N", 0.1667, 0.1667, 0.2263], ["N", 0.3333, 0.5, 0.2263], ["N", 0.5, 0.8333, 0.2263], ["N", 0.5, 0.3333, 0.2263], ["N", 0.6667, 0.6667, 0.2263], ["N", 0.8333, 1.0, 0.2263], ["N", 0.6667, 0.1667, 0.2263], ["N", 0.8333, 0.5, 0.2263], ["N", 0.0, 0.8333, 0.2263], ["N", 1.0, 0.3333, 0.2263], ["H", 0.3333, 1.0, 0.2472], ["H", 0.1667, 0.1667, 0.2472], ["H", 0.3333, 0.5, 0.2472], ["H", 0.5, 0.8333, 0.2472], ["H", 0.6667, 0.6667, 0.2472], ["H", 0.6667, 0.1667, 0.2472], ["H", 0.8333, 0.5, 0.2472], ["H", 0.0, 0.8333, 0.2472], ["H", 1.0, 0.3333, 0.2472], ["O", 0.4853, 0.2842, 0.8357], ["O", 0.3101, 0.1731, 0.6134], ["O", 0.2999, 0.6291, 0.9619], ["O", 0.7983, 0.1832, 0.819], ["O", 0.5967, 0.1562, 0.922], ["O", 0.9578, 0.4228, 0.809], ["O", 0.646, 0.3601, 0.6103], ["O", 0.8634, 0.1893, 0.9637], ["O", 0.6522, 0.3968, 0.9118], ["O", 0.9278, 0.2943, 0.6506], ["B", 0.52, 0.4221, 0.8324], ["B", 0.8725, 0.0168, 0.9058], ["O", 0.8625, 0.5583, 0.7926], ["Mg", 0.9549, 0.3381, 0.9317], ["B", 0.8765, 0.3197, 0.8268], ["Mg", 0.5092, 0.37, 0.7159], ["O", 0.2232, 0.7194, 0.7001], ["O", 0.0927, 0.3362, 0.6138], ["B", 0.0955, 0.955, 0.6693], ["B", 0.9599, 0.8795, 0.8343], ["B", 0.7879, 0.3169, 0.876], ["N", 0.7049, 0.7903, 0.9642], ["Mg", 0.6621, 0.4202, 0.7829], ["O", 0.8241, 0.0295, 0.734], ["O", 0.3063, 0.3649, 0.9265], ["O", 0.6513, 0.9891, 0.7909], ["O", 0.6343, 0.8563, 0.8458], ["O", 0.2248, 0.914, 0.7918], ["B", 0.782, 0.0836, 0.8004], ["O", 0.1216, 0.0556, 0.7838], ["O", 0.5782, 0.4107, 0.6521], ["B", 0.1182, 0.9365, 0.7948], ["B", 0.1281, 0.7413, 0.7172], ["Mg", 0.7187, 0.8953, 0.7616], ["Mg", 0.9159, 0.4884, 0.6957], ["B", 0.5033, 0.7463, 0.6252], ["O", 0.8381, 0.4887, 0.6545], ["O", 0.6014, 0.6626, 0.9219], ["Mg", 0.4854, 0.0279, 0.7858], ["B", 0.8628, 0.7167, 0.6477], ["O", 0.7656, 0.2701, 0.6841], ["O", 0.0525, 0.0237, 0.6111], ["O", 0.1519, 0.3123, 0.9639], ["O", 0.2936, 0.2701, 0.8731], ["O", 0.7487, 0.6419, 0.6636], ["O", 0.5544, 0.2294, 0.7925], ["B", 0.1783, 0.5382, 0.9503], ["B", 0.3115, 0.1763, 0.8883], ["O", 0.6488, 0.2401, 0.8764], ["O", 0.1861, 0.0696, 0.6518], ["B", 0.8961, 0.5298, 0.6282], ["N", 0.8965, 0.0664, 0.7918], ["N", 0.9663, 0.4697, 0.6149], ["Mg", 0.5, 0.3557, 0.9398], ["Mg", 0.3848, 0.2211, 0.6606], ["B", 0.5803, 0.1533, 0.9497], ["O", 0.357, 0.92, 0.6535], ["O", 0.3154, 0.4851, 0.8859], ["O", 0.6885, 0.1423, 0.7363], ["O", 0.5369, 0.5326, 0.9623], ["B", 0.1767, 0.0887, 0.6236], ["B", 0.7086, 0.8029, 0.8544], ["O", 0.7415, 0.9095, 0.9113], ["N", 0.1231, 0.9686, 0.6968], ["O", 0.3356, 0.5916, 0.7118], ["B", 0.5628, 0.0282, 0.7276], ["O", 0.4481, 0.9958, 0.7462], ["N", 0.8935, 0.6637, 0.6193], ["Mg", 0.4756, 0.5436, 0.6591], ["O", 0.5356, 0.6614, 0.7399], ["O", 0.3629, 0.817, 0.8018], ["O", 0.6315, 0.8066, 0.6126], ["O", 0.6217, 0.2826, 0.9627], ["N", 0.998, 0.832, 0.6523], ["B", 0.6727, 0.084, 0.6211], ["O", 0.2016, 0.8374, 0.7379], ["B", 0.6106, 0.6625, 0.9502], ["B", 0.2548, 0.2927, 0.9525], ["B", 0.3599, 0.4116, 0.8694], ["O", 0.1717, 0.4824, 0.9234], ["O", 0.8807, 0.5993, 0.9178], ["B", 0.3136, 0.9662, 0.738], ["O", 0.546, 0.9501, 0.7064], ["O", 0.5153, 0.4878, 0.6136], ["O", 0.8584, 0.3899, 0.901], ["B", 0.0104, 0.0681, 0.7873], ["B", 0.5801, 0.4187, 0.6227], ["O", 0.3063, 0.0837, 0.7324], ["B", 0.2326, 0.2939, 0.6862], ["O", 0.8469, 0.6137, 0.9648], ["B", 0.0347, 0.7891, 0.6273], ["O", 0.0925, 0.4742, 0.7015], ["N", 0.169, 0.8317, 0.6155], ["O", 0.0661, 0.9652, 0.8507], ["O", 0.1121, 0.2689, 0.6993], ["B", 0.5111, 0.1955, 0.8197], ["O", 0.7959, 0.1441, 0.6084], ["O", 0.923, 0.1361, 0.9222], ["O", 0.0443, 0.495, 0.9604], ["O", 0.3755, 0.6926, 0.6126], ["O", 0.5965, 0.4831, 0.7507], ["Mg", 0.5131, 0.9057, 0.6694], ["B", 0.8725, 0.673, 0.9399], ["B", 0.7176, 0.4986, 0.6657], ["O", 0.4559, 0.4767, 0.8494], ["O", 0.4845, 0.0673, 0.8277], ["B", 0.7935, 0.4647, 0.9112], ["B", 0.2316, 0.7886, 0.7988], ["B", 0.9956, 0.3603, 0.6254], ["O", 0.9265, 0.2769, 0.7236], ["O", 0.9957, 0.8467, 0.8089], ["B", 0.9099, 0.1084, 0.9515], ["N", 0.942, 0.0089, 0.9623], ["O", 0.1115, 0.6634, 0.801], ["B", 0.2743, 0.8773, 0.6341], ["B", 0.0455, 0.3338, 0.7086], ["O", 0.7037, 0.4376, 0.6938], ["O", 0.4323, 0.2026, 0.9004], ["O", 0.5023, 0.5294, 0.6994], ["O", 0.5417, 0.0192, 0.6111], ["O", 0.9496, 0.0089, 0.885], ["B", 0.8146, 0.1419, 0.7308], ["B", 0.844, 0.8677, 0.9535], ["Mg", 0.5185, 0.9108, 0.8285], ["O", 0.6837, 0.0966, 0.6505], ["O", 0.5174, 0.2085, 0.69], ["N", 0.3265, 0.2272, 0.9618], ["O", 0.8935, 0.8041, 0.9353], ["B", 0.976, 0.552, 0.8007], ["O", 0.9932, 0.6565, 0.7161], ["O", 0.6931, 0.7313, 0.8783], ["O", 0.8181, 0.8058, 0.8372], ["B", 0.6533, 0.2901, 0.6889], ["O", 0.7169, 0.719, 0.77], ["B", 0.2671, 0.4461, 0.9121], ["B", 0.6787, 0.7686, 0.9039], ["B", 0.7967, 0.2191, 0.6605], ["Mg", 0.786, 0.68, 0.8036], ["B", 0.2228, 0.5988, 0.7041], ["B", 0.0699, 0.0125, 0.8773], ["B", 0.6192, 0.6165, 0.7534], ["B", 0.5778, 0.2376, 0.9017], ["O", 0.8751, 0.3506, 0.8542], ["O", 0.5017, 0.7341, 0.6536], ["O", 0.2978, 0.36, 0.6635], ["O", 0.2972, 0.2284, 0.7006], ["O", 0.5259, 0.0293, 0.9629], ["O", 0.6153, 0.5079, 0.8139], ["B", 0.4602, 0.5963, 0.7164], ["O", 0.1867, 0.0516, 0.8924], ["B", 0.2276, 0.0832, 0.71]]}, "structure_after_r2scan": {"lattice_angstrom": [[9.567, 5.524, 0.0], [-9.567, 5.524, 0.0], [0.0, 0.0, 48.741]], "sites_fractional": [["Ga", 0.9979, 0.4967, 0.5767], ["Ga", 0.1696, 0.8313, 0.5756], ["Ga", 0.0048, 0.0046, 0.5751], ["Ga", 0.1561, 0.3356, 0.5776], ["Ga", 0.3389, 0.6709, 0.5757], ["Ga", 0.3307, 0.1704, 0.5751], ["Ga", 0.4978, 0.4996, 0.5749], ["Ga", 0.6636, 0.8322, 0.5758], ["Ga", 0.5059, 0.0041, 0.5747], ["Ga", 0.6644, 0.337, 0.5735], ["Ga", 0.8377, 0.6658, 0.5778], ["Ga", 0.83, 0.1655, 0.5718], ["N", 0.1673, 0.6639, 0.5631], ["N", 0.3343, 0.0019, 0.5636], ["N", 0.1666, 0.1748, 0.5623], ["N", 0.3298, 0.4983, 0.5636], ["N", 0.5018, 0.8371, 0.561], ["N", 0.4955, 0.333, 0.5614], ["N", 0.6705, 0.6658, 0.5637], ["N", 0.8339, 0.996, 0.5624], ["N", 0.6649, 0.1724, 0.5606], ["N", 0.8351, 0.5033, 0.5625], ["N", 0.0015, 0.8327, 0.5635], ["N", 0.9957, 0.3336, 0.561], ["Ga", 0.1667, 0.6657, 0.5229], ["Ga", 0.3337, 0.0003, 0.5228], ["Ga", 0.1667, 0.1688, 0.5226], ["Ga", 0.332, 0.4991, 0.5231], ["Ga", 0.5002, 0.8337, 0.5219], ["Ga", 0.499, 0.333, 0.5219], ["Ga", 0.6681, 0.6667, 0.5231], ["Ga", 0.8333, 0.9985, 0.5224], ["Ga", 0.6659, 0.1674, 0.5214], ["Ga", 0.8344, 0.5012, 0.5226], ["Ga", 0.9996, 0.8326, 0.5229], ["Ga", 0.0004, 0.3343, 0.5219], ["N", 0.0, 0.5, 0.5092], ["N", 0.1667, 0.8333, 0.5092], ["N", 0.0, 0.0, 0.5092], ["N", 0.1667, 0.3333, 0.5092], ["N", 0.3333, 0.6667, 0.5092], ["N", 0.3333, 0.1667, 0.5092], ["N", 0.5, 0.5, 0.5092], ["N", 0.6667, 0.8333, 0.5092], ["N", 0.5, 0.0, 0.5092], ["N", 0.6667, 0.3333, 0.5092], ["N", 0.8333, 0.6667, 0.5092], ["N", 0.8333, 0.1667, 0.5092], ["Ga", 0.0, 0.5, 0.4691], ["Ga", 0.1667, 0.8333, 0.4691], ["Ga", 0.0, 0.0, 0.4691], ["Ga", 0.1667, 0.3333, 0.4691], ["Ga", 0.3333, 0.6667, 0.4691], ["Ga", 0.3333, 0.1667, 0.4691], ["Ga", 0.5, 0.5, 0.4691], ["Ga", 0.6667, 0.8333, 0.4691], ["Ga", 0.5, 0.0, 0.4691], ["Ga", 0.6667, 0.3333, 0.4691], ["Ga", 0.8333, 0.6667, 0.4691], ["Ga", 0.8333, 0.1667, 0.4691], ["N", 0.1667, 0.6667, 0.4559], ["N", 0.3333, 1.0, 0.4559], ["N", 0.1667, 0.1667, 0.4559], ["N", 0.3333, 0.5, 0.4559], ["N", 0.5, 0.8333, 0.4559], ["N", 0.5, 0.3333, 0.4559], ["N", 0.6667, 0.6667, 0.4559], ["N", 0.8333, 1.0, 0.4559], ["N", 0.6667, 0.1667, 0.4559], ["N", 0.8333, 0.5, 0.4559], ["N", 0.0, 0.8333, 0.4559], ["N", 1.0, 0.3333, 0.4559], ["Ga", 0.1667, 0.6667, 0.4158], ["Ga", 0.3333, 1.0, 0.4158], ["Ga", 0.1667, 0.1667, 0.4158], ["Ga", 0.3333, 0.5, 0.4158], ["Ga", 0.5, 0.8333, 0.4158], ["Ga", 0.5, 0.3333, 0.4158], ["Ga", 0.6667, 0.6667, 0.4158], ["Ga", 0.8333, 1.0, 0.4158], ["Ga", 0.6667, 0.1667, 0.4158], ["Ga", 0.8333, 0.5, 0.4158], ["Ga", 0.0, 0.8333, 0.4158], ["Ga", 1.0, 0.3333, 0.4158], ["N", 0.0, 0.5, 0.4027], ["N", 0.1667, 0.8333, 0.4027], ["N", 0.0, 0.0, 0.4027], ["N", 0.1667, 0.3333, 0.4027], ["N", 0.3333, 0.6667, 0.4027], ["N", 0.3333, 0.1667, 0.4027], ["N", 0.5, 0.5, 0.4027], ["N", 0.6667, 0.8333, 0.4027], ["N", 0.5, 0.0, 0.4027], ["N", 0.6667, 0.3333, 0.4027], ["N", 0.8333, 0.6667, 0.4027], ["N", 0.8333, 0.1667, 0.4027], ["Ga", 0.0, 0.5, 0.3625], ["Ga", 0.1667, 0.8333, 0.3625], ["Ga", 0.0, 0.0, 0.3625], ["Ga", 0.1667, 0.3333, 0.3625], ["Ga", 0.3333, 0.6667, 0.3625], ["Ga", 0.3333, 0.1667, 0.3625], ["Ga", 0.5, 0.5, 0.3625], ["Ga", 0.6667, 0.8333, 0.3625], ["Ga", 0.5, 0.0, 0.3625], ["Ga", 0.6667, 0.3333, 0.3625], ["Ga", 0.8333, 0.6667, 0.3625], ["Ga", 0.8333, 0.1667, 0.3625], ["N", 0.1667, 0.6667, 0.3494], ["N", 0.3333, 1.0, 0.3494], ["N", 0.1667, 0.1667, 0.3494], ["N", 0.3333, 0.5, 0.3494], ["N", 0.5, 0.8333, 0.3494], ["N", 0.5, 0.3333, 0.3494], ["N", 0.6667, 0.6667, 0.3494], ["N", 0.8333, 1.0, 0.3494], ["N", 0.6667, 0.1667, 0.3494], ["N", 0.8333, 0.5, 0.3494], ["N", 0.0, 0.8333, 0.3494], ["N", 1.0, 0.3333, 0.3494], ["H", 0.3333, 1.0, 0.3284], ["H", 0.1667, 0.1667, 0.3284], ["H", 0.3333, 0.5, 0.3284], ["H", 0.5, 0.8333, 0.3284], ["H", 0.6667, 0.6667, 0.3284], ["H", 0.6667, 0.1667, 0.3284], ["H", 0.8333, 0.5, 0.3284], ["H", 0.0, 0.8333, 0.3284], ["H", 1.0, 0.3333, 0.3284], ["Ga", 0.003, 0.4998, 0.9982], ["Ga", 0.1677, 0.8372, 0.0062], ["Ga", 0.9963, 0.0065, 0.9994], ["Ga", 0.1654, 0.3297, 0.0011], ["Ga", 0.3337, 0.6642, 0.9992], ["Ga", 0.3306, 0.1749, 0.9972], ["Ga", 0.5037, 0.5, 0.0009], ["Ga", 0.673, 0.8297, 0.0001], ["Ga", 0.5051, 0.0019, 0.9995], ["Ga", 0.6622, 0.3257, 0.9997], ["Ga", 0.8301, 0.6586, 0.0004], ["Ga", 0.8357, 0.1684, 0.0015], ["N", 0.167, 0.6682, 0.0126], ["N", 0.336, 0.0056, 0.0118], ["N", 0.1626, 0.1632, 0.0142], ["N", 0.3346, 0.4989, 0.0129], ["N", 0.5013, 0.8307, 0.0115], ["N", 0.5014, 0.3332, 0.0136], ["N", 0.6691, 0.6626, 0.0152], ["N", 0.8295, 0.0001, 0.0145], ["N", 0.6693, 0.1658, 0.014], ["N", 0.8343, 0.4919, 0.0128], ["N", 0.9973, 0.8346, 0.0118], ["N", 0.0027, 0.3369, 0.0136], ["Ga", 0.1663, 0.6648, 0.0535], ["Ga", 0.3359, 0.0037, 0.0531], ["Ga", 0.1664, 0.1661, 0.0533], ["Ga", 0.3339, 0.4995, 0.053], ["Ga", 0.5008, 0.8331, 0.0524], ["Ga", 0.5004, 0.3336, 0.053], ["Ga", 0.6666, 0.6658, 0.054], ["Ga", 0.8325, 0.0, 0.0537], ["Ga", 0.6677, 0.1673, 0.0535], ["Ga", 0.8331, 0.4977, 0.0528], ["Ga", 0.9975, 0.8338, 0.0533], ["Ga", 0.0004, 0.3339, 0.0533], ["N", 0.0, 0.5, 0.0664], ["N", 0.1667, 0.8333, 0.0664], ["N", 0.0, 0.0, 0.0664], ["N", 0.1667, 0.3333, 0.0664], ["N", 0.3333, 0.6667, 0.0664], ["N", 0.3333, 0.1667, 0.0664], ["N", 0.5, 0.5, 0.0664], ["N", 0.6667, 0.8333, 0.0664], ["N", 0.5, 0.0, 0.0664], ["N", 0.6667, 0.3333, 0.0664], ["N", 0.8333, 0.6667, 0.0664], ["N", 0.8333, 0.1667, 0.0664], ["Ga", 0.0, 0.5, 0.1066], ["Ga", 0.1667, 0.8333, 0.1066], ["Ga", 0.0, 0.0, 0.1066], ["Ga", 0.1667, 0.3333, 0.1066], ["Ga", 0.3333, 0.6667, 0.1066], ["Ga", 0.3333, 0.1667, 0.1066], ["Ga", 0.5, 0.5, 0.1066], ["Ga", 0.6667, 0.8333, 0.1066], ["Ga", 0.5, 0.0, 0.1066], ["Ga", 0.6667, 0.3333, 0.1066], ["Ga", 0.8333, 0.6667, 0.1066], ["Ga", 0.8333, 0.1667, 0.1066], ["N", 0.1667, 0.6667, 0.1197], ["N", 0.3333, 1.0, 0.1197], ["N", 0.1667, 0.1667, 0.1197], ["N", 0.3333, 0.5, 0.1197], ["N", 0.5, 0.8333, 0.1197], ["N", 0.5, 0.3333, 0.1197], ["N", 0.6667, 0.6667, 0.1197], ["N", 0.8333, 1.0, 0.1197], ["N", 0.6667, 0.1667, 0.1197], ["N", 0.8333, 0.5, 0.1197], ["N", 0.0, 0.8333, 0.1197], ["N", 1.0, 0.3333, 0.1197], ["Ga", 0.1667, 0.6667, 0.1599], ["Ga", 0.3333, 1.0, 0.1599], ["Ga", 0.1667, 0.1667, 0.1599], ["Ga", 0.3333, 0.5, 0.1599], ["Ga", 0.5, 0.8333, 0.1599], ["Ga", 0.5, 0.3333, 0.1599], ["Ga", 0.6667, 0.6667, 0.1599], ["Ga", 0.8333, 1.0, 0.1599], ["Ga", 0.6667, 0.1667, 0.1599], ["Ga", 0.8333, 0.5, 0.1599], ["Ga", 0.0, 0.8333, 0.1599], ["Ga", 1.0, 0.3333, 0.1599], ["N", 0.0, 0.5, 0.173], ["N", 0.1667, 0.8333, 0.173], ["N", 0.0, 0.0, 0.173], ["N", 0.1667, 0.3333, 0.173], ["N", 0.3333, 0.6667, 0.173], ["N", 0.3333, 0.1667, 0.173], ["N", 0.5, 0.5, 0.173], ["N", 0.6667, 0.8333, 0.173], ["N", 0.5, 0.0, 0.173], ["N", 0.6667, 0.3333, 0.173], ["N", 0.8333, 0.6667, 0.173], ["N", 0.8333, 0.1667, 0.173], ["Ga", 0.0, 0.5, 0.2131], ["Ga", 0.1667, 0.8333, 0.2131], ["Ga", 0.0, 0.0, 0.2131], ["Ga", 0.1667, 0.3333, 0.2131], ["Ga", 0.3333, 0.6667, 0.2131], ["Ga", 0.3333, 0.1667, 0.2131], ["Ga", 0.5, 0.5, 0.2131], ["Ga", 0.6667, 0.8333, 0.2131], ["Ga", 0.5, 0.0, 0.2131], ["Ga", 0.6667, 0.3333, 0.2131], ["Ga", 0.8333, 0.6667, 0.2131], ["Ga", 0.8333, 0.1667, 0.2131], ["N", 0.1667, 0.6667, 0.2263], ["N", 0.3333, 1.0, 0.2263], ["N", 0.1667, 0.1667, 0.2263], ["N", 0.3333, 0.5, 0.2263], ["N", 0.5, 0.8333, 0.2263], ["N", 0.5, 0.3333, 0.2263], ["N", 0.6667, 0.6667, 0.2263], ["N", 0.8333, 1.0, 0.2263], ["N", 0.6667, 0.1667, 0.2263], ["N", 0.8333, 0.5, 0.2263], ["N", 0.0, 0.8333, 0.2263], ["N", 1.0, 0.3333, 0.2263], ["H", 0.3333, 1.0, 0.2472], ["H", 0.1667, 0.1667, 0.2472], ["H", 0.3333, 0.5, 0.2472], ["H", 0.5, 0.8333, 0.2472], ["H", 0.6667, 0.6667, 0.2472], ["H", 0.6667, 0.1667, 0.2472], ["H", 0.8333, 0.5, 0.2472], ["H", 0.0, 0.8333, 0.2472], ["H", 1.0, 0.3333, 0.2472], ["O", 0.4628, 0.2442, 0.8363], ["O", 0.3096, 0.1701, 0.6135], ["O", 0.3081, 0.6359, 0.9619], ["O", 0.7964, 0.1432, 0.8237], ["O", 0.5842, 0.1507, 0.9217], ["O", 0.9495, 0.3792, 0.8107], ["O", 0.6466, 0.3669, 0.6103], ["O", 0.8683, 0.1875, 0.9633], ["O", 0.6598, 0.3975, 0.9123], ["O", 0.9331, 0.2868, 0.6509], ["B", 0.5139, 0.3862, 0.8337], ["B", 0.8857, 0.0173, 0.9055], ["O", 0.8583, 0.5161, 0.793], ["Mg", 0.9706, 0.3389, 0.9323], ["B", 0.8746, 0.2815, 0.8299], ["Mg", 0.5169, 0.3735, 0.7164], ["O", 0.2151, 0.686, 0.6995], ["O", 0.0962, 0.3334, 0.6136], ["B", 0.1035, 0.9463, 0.6699], ["B", 0.9548, 0.844, 0.8353], ["B", 0.7918, 0.3051, 0.8778], ["N", 0.7147, 0.7902, 0.9646], ["Mg", 0.6554, 0.38, 0.7835], ["O", 0.8208, 0.9959, 0.738], ["O", 0.3162, 0.3724, 0.9268], ["O", 0.6472, 0.9554, 0.7942], ["O", 0.6332, 0.8273, 0.8478], ["O", 0.2152, 0.867, 0.7919], ["B", 0.7781, 0.0449, 0.8045], ["O", 0.1111, 0.0084, 0.7846], ["O", 0.5762, 0.4197, 0.6518], ["B", 0.11, 0.8907, 0.7957], ["B", 0.1229, 0.7123, 0.7165], ["Mg", 0.7134, 0.8624, 0.7654], ["Mg", 0.9099, 0.4593, 0.6951], ["B", 0.5018, 0.7392, 0.625], ["O", 0.8264, 0.4668, 0.6545], ["O", 0.6069, 0.663, 0.9229], ["Mg", 0.4789, 0.9881, 0.7876], ["B", 0.8672, 0.7063, 0.6507], ["O", 0.7677, 0.251, 0.6845], ["O", 0.0519, 0.0173, 0.6115], ["O", 0.1541, 0.3133, 0.9633], ["O", 0.2762, 0.2599, 0.8739], ["O", 0.761, 0.6322, 0.6682], ["O", 0.54, 0.1896, 0.7938], ["B", 0.1875, 0.5454, 0.95], ["B", 0.311, 0.172, 0.8873], ["O", 0.6525, 0.2413, 0.8768], ["O", 0.1909, 0.0589, 0.6516], ["B", 0.8886, 0.516, 0.6287], ["N", 0.8918, 0.0255, 0.7959], ["N", 0.9631, 0.4604, 0.6151], ["Mg", 0.5035, 0.3583, 0.9394], ["Mg", 0.3893, 0.2145, 0.6561], ["B", 0.5782, 0.1515, 0.9496], ["O", 0.3472, 0.8852, 0.6536], ["O", 0.3272, 0.487, 0.8856], ["O", 0.6858, 0.1092, 0.7384], ["O", 0.542, 0.5333, 0.9631], ["B", 0.1764, 0.0804, 0.6239], ["B", 0.713, 0.779, 0.8558], ["O", 0.7555, 0.9084, 0.9115], ["N", 0.1368, 0.961, 0.697], ["O", 0.3232, 0.5671, 0.7193], ["B", 0.5626, 0.9946, 0.7292], ["O", 0.4453, 0.947, 0.748], ["N", 0.8898, 0.6529, 0.6211], ["Mg", 0.4657, 0.5338, 0.6609], ["O", 0.533, 0.6409, 0.7444], ["O", 0.3571, 0.7776, 0.8043], ["O", 0.6306, 0.8064, 0.6125], ["O", 0.6225, 0.2815, 0.9626], ["N", 0.0022, 0.8234, 0.6534], ["B", 0.6776, 0.0768, 0.6212], ["O", 0.1987, 0.8113, 0.7367], ["B", 0.6175, 0.6626, 0.9511], ["B", 0.2599, 0.2959, 0.9523], ["B", 0.3595, 0.401, 0.8699], ["O", 0.184, 0.4911, 0.9229], ["O", 0.8899, 0.5945, 0.9186], ["B", 0.3205, 0.9323, 0.7368], ["O", 0.547, 0.9275, 0.7064], ["O", 0.5087, 0.4868, 0.613], ["O", 0.8615, 0.3803, 0.9026], ["B", 0.0031, 0.026, 0.7894], ["B", 0.5793, 0.4249, 0.6226], ["O", 0.3369, 0.0583, 0.7288], ["B", 0.2415, 0.2758, 0.6892], ["O", 0.8507, 0.6097, 0.9653], ["B", 0.0326, 0.7779, 0.6281], ["O", 0.0868, 0.4419, 0.7035], ["N", 0.1639, 0.8184, 0.6152], ["O", 0.0595, 0.9338, 0.8514], ["O", 0.1209, 0.245, 0.7029], ["B", 0.4949, 0.1566, 0.8209], ["O", 0.7999, 0.1419, 0.6081], ["O", 0.9318, 0.1364, 0.9218], ["O", 0.0528, 0.4982, 0.9602], ["O", 0.3742, 0.6885, 0.6123], ["O", 0.5925, 0.4586, 0.7527], ["Mg", 0.5175, 0.9008, 0.6688], ["B", 0.8802, 0.6691, 0.9404], ["B", 0.7131, 0.4854, 0.6664], ["O", 0.4623, 0.4533, 0.8508], ["O", 0.473, 0.0311, 0.8296], ["B", 0.8004, 0.4597, 0.9123], ["B", 0.2254, 0.745, 0.8001], ["B", 0.9968, 0.354, 0.6254], ["O", 0.9225, 0.2396, 0.7247], ["O", 0.9923, 0.803, 0.8111], ["B", 0.9165, 0.1077, 0.9512], ["N", 0.9491, 0.0087, 0.9619], ["O", 0.1072, 0.6175, 0.8022], ["B", 0.268, 0.8513, 0.6337], ["B", 0.0444, 0.3025, 0.7107], ["O", 0.6839, 0.403, 0.6932], ["O", 0.4384, 0.2197, 0.8989], ["O", 0.4996, 0.5288, 0.7013], ["O", 0.5455, 0.0198, 0.6117], ["O", 0.9659, 0.0109, 0.8853], ["B", 0.8119, 0.1077, 0.7333], ["B", 0.8531, 0.8666, 0.9537], ["Mg", 0.5109, 0.8762, 0.8313], ["O", 0.6941, 0.0795, 0.6505], ["O", 0.5195, 0.1722, 0.6765], ["N", 0.3311, 0.2308, 0.9618], ["O", 0.9028, 0.801, 0.9359], ["B", 0.9704, 0.5084, 0.8017], ["O", 0.9871, 0.6277, 0.7156], ["O", 0.7151, 0.724, 0.8807], ["O", 0.8132, 0.7731, 0.8374], ["B", 0.6455, 0.2607, 0.6842], ["O", 0.7145, 0.6887, 0.7738], ["B", 0.2783, 0.4528, 0.9119], ["B", 0.6923, 0.7666, 0.905], ["B", 0.8031, 0.2036, 0.6607], ["Mg", 0.7843, 0.6387, 0.8057], ["B", 0.2143, 0.5679, 0.7068], ["B", 0.0757, 0.9974, 0.8767], ["B", 0.6155, 0.5915, 0.7569], ["B", 0.5788, 0.2405, 0.9015], ["O", 0.8797, 0.3215, 0.857], ["O", 0.5003, 0.723, 0.6533], ["O", 0.2983, 0.3432, 0.666], ["O", 0.3174, 0.2193, 0.703], ["O", 0.5282, 0.028, 0.963], ["O", 0.6143, 0.466, 0.8156], ["B", 0.454, 0.583, 0.7207], ["O", 0.1982, 0.0383, 0.8902], ["B", 0.2505, 0.0692, 0.7093]]}, "definitions": "The barrier for holes is the channel's valence edge less the insulator's, and that for electrons is the insulator's conduction edge less the channel's. By our own rule, the glass's valence edge passes over one filled level for every 20 anions, which in oxides usually puts it 0.2 to 0.7 eV under the highest, and with nitrogen can put it further. Its conduction edge passes over up to as many empty levels that are spread over fewer than ten atoms.", "run_times": ["r²SCAN and HSE06 on the channel's crystal (4 atoms): 11 s on 16 vCPUs (Intel Xeon).", "melt, quench and vibrations of the glass with PET-MAD, 6 runs (140 atoms): 2,508 to 3,139 s each on 4 vCPUs (AMD EPYC).", "r²SCAN relaxation of the glass in the DFT code, 6 runs (140 atoms): 161 to 711 s each on 16 vCPUs (AMD EPYC, Intel Xeon).", "levels of the glass in the DFT code, once with HSE06 and twice with dielectric-dependent PBE0, 6 runs (140 atoms): 285 to 620 s each on 16 vCPUs (AMD EPYC, Intel Xeon).", "melt and quench of the insulator on the channel with PET-MAD, 10 runs (319 atoms): 1,240 to 3,210 s each on 16 vCPUs (AMD EPYC, Intel Xeon).", "r²SCAN relaxation of the stack in the DFT code, 10 runs (409 atoms): 488 to 840 s each on 16 vCPUs (AMD EPYC)."]}